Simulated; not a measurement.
{"formula": "AgF", "space_group": "Cmcm", "property": "relaxed structure and formation energy", "method": {"name": "r²SCAN", "program": "dft", "known_error": "On oxides and halides in our tests, it missed measured formation enthalpies by 0.07 eV per atom and volumes by 1% on average. Its competing phases and elements may have used any of our builds. Put on one zero, their energies agreed within 0.13 meV per atom in nine of ten, but about one magnetic run in fifty ended in another state."}, "notes": ["A learned potential took the relaxation's first steps, and DFT finished it. No distortion of lower symmetry was looked for, except any that an order of spins or orbitals brings, so the crystal may be unstable against one.", "The hull is built from a list of measured and predicted phases of these elements, in the same method. Most of those were relaxed by a learned potential and then loosely by DFT, which in a few left the potential's cell as it was.", "In our tests the cohesive energies of 22 transition metals missed by 0.4 eV per atom on average, and a compound carries its elements' errors in proportion.", "The states at the Fermi level are averaged over about 0.1 eV.", "The formation energy is relative to fcc Ag and F₂ molecules.", "r²SCAN puts Cu's and Ag's filled d levels too high, so such a compound's gap is typically 1 to 2 eV too narrow, and can close."], "values": {"formation_energy_eV_per_atom": -1.148, "energy_above_hull_meV_per_atom": 11, "cohesive_energy_eV_per_atom": 3.02, "band_gap_eV": 0.0, "states_at_fermi_level_per_eV_per_atom": 0.07, "unenhanced_sommerfeld_coefficient_mJ_per_K2_per_mol_of_atoms": 0.16, "density_g_per_cm3": 7.5, "volume_Å3_per_atom": 14.05, "magnetic_order": "none", "dimensions_of_bonding": 3, "is_polar": false, "nearest_neighbours_Å": {"Ag–F": 2.45}, "neighbours": {"Ag": "7 F (4 at 2.45, 1 at 2.47 and 2 at 2.80 Å) and 4 Ag (2 at 2.90 and 2 at 3.10 Å)", "F": "7 Ag (4 at 2.45, 1 at 2.47 and 2 at 2.80 Å)"}, "lowest_mixture_of_other_formulas": [{"formula": "Ag5F4", "space_group": "C2/m", "share_of_atoms": 0.562, "formation_energy_eV_per_atom": -1.064, "structure_is_from": "our own calculations"}, {"formula": "Ag3F4", "space_group": "I-42d", "share_of_atoms": 0.438, "formation_energy_eV_per_atom": -1.241, "structure_is_by_analogy": true}], "energy_above_that_mixture_meV_per_atom": -7}, "measured": ["Measured on AgF (Fm-3m): band gap 2.8 eV.", "Measured on AgF (phase not stated): band gap 2.8 eV (single crystal, indirect).", "Measured on AgF (Fm-3m): band gap 2.8 eV (4.8 K).", "Measured on AgF (Fm-3m): cohesive energy 571 kJ/mol (heats of formation).", "Measured on AgF (Fm-3m): cohesive energy 571 kJ/mol, or 2.96 eV per atom (heats of formation).", "Measured on AgF (rock salt (B1), Fm-3m): density 7.076 g/cm³.", "Measured on AgF (Fm-3m): density 7.076 g/cm³ (293 K).", "Measured on AgF (Fm-3m): formation enthalpy -205 kJ/mol (at 298 K, from a thermochemical table).", "Measured on AgF (Fm-3m): formation enthalpy -204.6 kJ/mol (298 K).", "Measured on AgF (Fm-3m): formation enthalpy -202.9 kJ/mol, or -1.051 eV/atom (298 K).", "Measured on AgF (Fm-3m): volume 14.89 Å³/atom (diffraction)."], "structure": {"cell": {"a": 3.104, "b": 9.601, "c": 3.771}, "sites": [["Ag", "4c", 0, 0.1146, 0.25], ["F", "4c", 0, 0.3718, 0.25]], "relaxed_in": "r²SCAN", "before_relaxation": {"source": "a calculated one from the Open Quantum Materials Database", "space_group": "Cmcm", "cell": {"a": 3.233, "b": 9.812, "c": 3.552}, "sites": [["Ag", "4c", 0, 0.1134, 0.25], ["F", "4c", 0, 0.3655, 0.25]]}}, "notes_on_the_results": {"notes": ["Through its 7 F, Ag shares faces with 4 Ag, edges with 10 Ag, and corners with 8 Ag.", "The crystal lies 11 meV per atom above another structure of this formula, one from our own calculations in space group P6_3/mmc. That structure has a formation energy of −1.159 eV per atom and 14.1 Å³ per atom, and is listed with 4 atoms in its primitive cell. On its own mesh of k-points, that structure's gap is 0.2 eV in r²SCAN (a full calculation, which looks between those k-points, may find it up to 1 eV narrower, or closed).", "Another structure of this formula, a measured one (COD 9008598) in space group Fm-3m, lies 9 meV per atom above the crystal.", "No lower state came from starting with parallel or opposed spins.", "It has no gap, as the valence and conduction bands overlap, by at least 0.22 eV."]}, "run_times": {"relaxation_and_ground_state": ["The learned potential PET-MAD, first guess at the structure, which DFT may not use (4 atoms): 14 s on 4 vCPUs (AMD EPYC).", "r²SCAN single point, 10 runs: from 6 s (4 atoms, 320 k-points, light settings) to 12 s (8 atoms, 192 k-points, spin-polarised, light settings) on 4 vCPUs (Intel Xeon), summing to 88 s.", "r²SCAN relaxation (4 atoms, 648 k-points, 9 steps): 20 s on 4 vCPUs (Intel Xeon).", "r²SCAN relaxation (4 atoms, 3,600 k-points, 7 steps): 25 s on 16 vCPUs (Intel Xeon).", "r²SCAN single point with band energies, 2 runs (4 atoms, 756 k-points): 9 s (bands at 40 k-points) and 16 s (bands at 576 k-points) on 4 vCPUs (Intel Xeon).", "r²SCAN single point with band energies (4 atoms, 756 k-points, bands at 1,960 k-points): 13 s on 16 vCPUs (Intel Xeon).", "Together these used 20 vCPU-minutes."]}}